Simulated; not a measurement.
{"formula": "Ag2CuF4", "space_group": "Cmmm", "property": "magnetocrystalline anisotropy and orbital moments", "method": {"name": "r²SCAN with spin–orbit coupling, by second variation with a local stand-in for r²SCAN's exchange–correlation kernel in the spins' response", "program": "dft", "known_error": "On insulators with first-row d³ or high-spin d⁵ ions in our tests, it missed the measured anisotropy by up to 0.35 meV per magnetic atom."}, "notes": ["These values belong to the calculated collinear order, which may well not be the real one, and another order would have others.", "The finest k-mesh has 3,456 points, with 62 empty bands and a smearing of 0.1 eV.", "An element's sites are numbered as they come in the structure.", "The remaining notes are on the crystal's structure and ground state.", "In our tests on five chlorides and bromides, the gap in r²SCAN with a U was up to 1.5 eV too narrow. We have tested no fluoride, whose gap may be several eV too narrow.", "r²SCAN+U can choose the wrong magnetic order, or give one to a crystal that really has none.", "Where Cu is beyond divalent, the gap and the moments can be false: r²SCAN with a U gave both to LaCuO₃, whose films are paramagnetic metals (Wang et al., arXiv:2504.07369, 2025)."], "caution": "Some of these results are doubtful; see the notes after them.", "structure": {"cell": {"a": 6.473, "b": 9.504, "c": 3.007}, "sites": [["Ag", "4i", 0, 0.1578, 0], ["Cu", "2c", 0.5, 0, 0.5], ["F", "4f", 0.25, 0.25, 0.5], ["F", "4g", 0.313, 0, 0]], "relaxed_in": "r²SCAN+U (U = 3 eV on Cu)", "starting_structure": "a calculated one from the Alexandria database"}, "values": {"anisotropy_constant_MJ_per_m3": null}, "ground_state": {"method": "r²SCAN+U", "program": "dft", "energy_above_hull_meV_per_atom": 119, "magnetic_order": "ferromagnetic", "kind_of_order_is_decided_in_this_method": false}, "notes_on_the_results": {"notes": ["None of the figures below is given as a value, since r²SCAN loses the gap that the crystal has in its ground state.", "Spin–orbit coupling is added to the collinear state by second variation. In r²SCAN the spin moments within atomic spheres are Cu 0.70, F2 0.11 μB. This calculation leaves out the U, so its moments and gap differ from the ground state's. The net spin moment gives μ₀M = 0.12 T.", "The easiest direction comes out as c. Spins along a cost 0.007 meV per magnetic atom more, and along b, the hardest, 0.700. The barrier between the first two is K = 0.013 MJ/m³, to within about 0.019 from the k-points and their smearing.", "Orbital moments within atomic spheres, in second variation, with the spins along c and then along a, and positive where parallel to the atom's spin: Ag 0.009 and 0.007; Cu 0.032 and 0.031 μB.", "The remaining notes are on the crystal's structure and ground state.", "The crystal lies 119 meV per atom above another structure of this formula, one from our own calculations in space group P2_1/c.", "The magnetic order is undecided, since the lowest states are too close to rank with confidence."]}, "run_times": {"this_property": ["r²SCAN single point with force-theorem magnetic anisotropy (7 atoms, 432 k-points, spin-polarised): 96 s on 4 vCPUs (Intel Xeon).", "r²SCAN single point with force-theorem magnetic anisotropy (7 atoms, 432 k-points, 3,456-point k-mesh for the non-self-consistent bands, spin-polarised): 67 s on 16 vCPUs (Intel Xeon).", "pymatgen, Ewald sums of magnetic dipoles: 1 s on 4 vCPUs (AMD EPYC).", "Together these used 24 vCPU-minutes."]}}